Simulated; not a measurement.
{"formula": "PrPt", "space_group": "Pnma", "property": "relaxed structure and ground state", "method": {"name": "BLYP", "program": "our DFT code", "in_general": "The crystal is relaxed with density functional theory in our DFT code, a plane-wave PAW code, using BLYP, a GGA functional, with spin. DFT starts from a learned potential's guess (PET-MAD or PET-OMat) where that lies near the starting structure, and from the starting structure too where the guess goes far. A few collinear magnetic orders are tried wherever a moment survives, and the relaxation keeps the starting symmetry unless such an order lowers it. All this is at 0 K, for perfectly ordered crystals, without zero-point energy, spin–orbit coupling, a Hubbard U or long-range dispersion forces.", "caveats": ["Holding 4f in the core can leave false steps in formation energy against La and Lu, which keep it in the valence. We haven't measured them in BLYP. A frozen 4f shell overstates the lanthanides' contraction. In our r²SCAN tests against measured cells, insulators' volumes were typically 2% too large with Pr or Nd and 1 to 2% too small with Dy to Tm, against 0.5% too large with Y, La or Lu.", "Our PAW files hold the 4f electrons of Pr in the core, as those of a trivalent ion, so its 4f moments and levels are left out unless a method treats that shell by name."]}, "notes": ["Pr is calculated as trivalent, with its 4f electrons held in the core, so their moment and levels are left out. Its PAW file is pslibrary's, regenerated by Quantum ESPRESSO 7.5's atomic code with an added f projector that was set by agreement with VASP.", "Holding 4f in the core can leave false steps in formation energy against La and Lu, which keep it in the valence. We haven't measured them in BLYP. A frozen 4f shell overstates the lanthanides' contraction. In our r²SCAN tests against measured cells, insulators' volumes were typically 2% too large with Pr or Nd and 1 to 2% too small with Dy to Tm, against 0.5% too large with Y, La or Lu."], "values": {"volume_Å3_per_atom": 26.39, "density_g_per_cm3": 10.57, "formation_energy_eV_per_atom": -1.301, "band_gap_eV": 0.0, "magnetic_order_without_4f_moments": "none"}, "structure": {"cell": {"a": 7.633, "b": 4.693, "c": 5.895}, "sites": [["Pr", "4c", 0.1833, 0.25, 0.1427], ["Pt", "4c", 0.0482, 0.25, 0.6597]], "relaxed_in": "BLYP", "starting_structure": "a calculated one from the Materials Project", "before_relaxation": {"space_group": "Pnma", "cell": {"a": 7.418, "b": 4.619, "c": 5.744}, "sites": [["Pr", "4c", 0.1831, 0.25, 0.1381], ["Pt", "4c", 0.0444, 0.25, 0.6525]]}}, "notes_on_the_results": {"notes": ["Relaxed PrPt: space group Pnma, 8 atoms in the primitive cell, 26.39 Å³ per atom, 10.57 g/cm³", "Neighbours: Pr has 7 Pt at 3.03 to 3.31 Å and 4 Pr at 3.90 Å. Pt has 7 Pr at 3.03 to 3.31 Å and 2 Pt at 3.10 Å.", "Formation energy: −1.301 eV per atom, from double hcp Pr (space group P6_3/mmc) and fcc Pt (space group Fm-3m).", "Magnetism: no moments. No lower state came from starting with parallel spins. Pr's 4f moment is left out, since its 4f electrons are held in the core.", "Band gap (BLYP): none, so it is a metal. The density of states at the Fermi level, averaged over about 0.1 eV, is 0.60 per eV per atom."]}, "run_times": {"this_calculation": ["Our DFT code, BLYP single point, 5 runs (8 atoms): from 6 s (54 k-points, spin-polarised) to 12 s (160 k-points, spin-polarised, light settings) on 4 vCPUs (AMD EPYC), summing to 44 s.", "Our DFT code, BLYP relaxation (8 atoms, 200 k-points, 8 steps): 40 s on 4 vCPUs (AMD EPYC).", "Our DFT code, BLYP relaxation (8 atoms, 420 k-points, 5 steps): 17 s on 16 vCPUs (AMD EPYC).", "Our DFT code, BLYP single point with band energies (8 atoms, 224 k-points, bands at 180 k-points): 24 s on 4 vCPUs (AMD EPYC).", "Together these used 12 vCPU-minutes."]}}